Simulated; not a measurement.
{"formula": "Zn2AsCl", "space_group": "I-42d", "property": "refractive index and optical absorption", "method": {"name": "r²SCAN by independent particles, moved to HSE06's gap, without excitons, local fields, phonons or spin–orbit coupling", "program": "dft", "known_error": "In our tests on 54 crystals with direct gaps over 1.2 eV, it missed the refractive index measured below the gap by 3% on average, while Abbe numbers were about a quarter too high, and absorption near the edge was often only half the measured."}, "notes": ["The onsets share the error of HSE06's gap. In our tests on 150 semiconductors to which it gave 1 to 4 eV, HSE06 missed the measured gap by 0.3 eV on average, and was up to about 1 eV too narrow in ionic ones.", "The remaining notes are on the crystal's structure and ground state.", "The gap in r²SCAN is typically 20 to 30% too narrow, by our tests."], "structure": {"cell": {"a": 5.624, "c": 11.784}, "sites": [["Zn", "8d", 0.2109, 0.25, 0.125], ["As", "4a", 0, 0, 0], ["Cl", "4b", 0, 0, 0.5]], "relaxed_in": "r²SCAN", "starting_structure": "a calculated one from the Alexandria database"}, "values": {"refractive_index_at_long_wavelengths": 2.42, "electronic_permittivity": 5.87, "refractive_index_at_589_nm": 2.64, "refractive_index_at_589_nm_by_polarisation": {"across c": 2.58, "along c": 2.74}, "birefringence_at_long_wavelengths": 0.115, "birefringence_at_589_nm": 0.159, "abbe_number": null, "onset_of_direct_absorption_at_1_per_μm_eV": 2.42, "onset_above_band_gap_eV": 0.16, "onset_of_direct_absorption_at_10_per_μm_eV": 3.39, "direct_absorption_at_589_nm_per_μm": 0, "efficiency_of_an_ideal_solar_cell_0.5_μm_thick_by_direct_absorption_percent": 12.8}, "ground_state": {"method": "r²SCAN", "program": "dft", "energy_above_hull_meV_per_atom": 36, "magnetic_order": "none"}, "notes_on_the_results": {"notes": ["Every transition is moved up by 0.50 eV, which makes the least direct gap 2.40 eV, as in HSE06. The band gap in HSE06 is 2.26 eV, and without phonons nothing is absorbed between the two.", "The transition across r²SCAN's least direct gap, at Γ, is allowed: its Kane energy 2|p|²/m is 9.48 eV, as a mean over polarisations (9.7 across c and 9.0 along c). That is summed over the 3 transitions within about 0.03 eV of the lowest.", "The polarisations' onsets lie close together: their spread, from where one reaches 1 per μm to where all do, is 0.02 eV.", "Up to 9 eV, the mean ε₂, smoothed by 0.1 eV, has peaks of 6.5 at 4.0 eV, 9.2 at 4.9 eV, 7.9 at 5.8 eV and 6.9 at 7.5 eV.", "The mean index rises by 0.2438 from 656 to 486 nm, for an Abbe number of 6.7, which doesn't count, since the crystal absorbs at or near those wavelengths.", "Sunlight (AM1.5G) offers 9.5 mA/cm² above the band gap of 2.26 eV, of which a film 500 nm thick on a mirror, with no reflection at its front, absorbs 7.1 by direct transitions. With only the radiative loss of a perfect absorber with that gap, a film's efficiency would be 12.8%."]}, "run_times": {"this_property": ["HSE06 single point with band energies (8 atoms, 75 k-points, bands at 6 k-points): 19 s on 16 vCPUs (Intel Xeon).", "r²SCAN single point with independent-particle optics (8 atoms, 5×5×5 k-mesh, 82 bands, k·p interpolation between the k-points): 54 s on 4 vCPUs (Intel Xeon).", "r²SCAN single point with independent-particle optics (8 atoms, 5×5×5 k-mesh, 1 k-point for the optics, 15 empty bands): 25 s on 4 vCPUs (Intel Xeon).", "Together these used 10 vCPU-minutes."]}}